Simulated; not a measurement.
{"formula": "Ag2MgSnS4", "space_group": "I-4", "property": "core-level shift in X-ray photoemission", "of": {"line": "S 2p", "reference": "2H-TaS₂, in space group 194"}, "method": {"name": "r²SCAN without spin–orbit coupling, with a core electron taken out of one atom in a supercell of 64 atoms, and the valence electrons relaxed (ΔSCF). Our own script subtracts the reference crystal's result", "program": "VASP 6.6.1, with our DFT code and pydefect 0.10.1 for a charged supercell's images", "known_error": "In our tests on 31 lines of mostly covalent crystals with a gap and no oxygen or halogen, it missed the measured shifts by 0.3 eV on average, usually too high, and by about 0.9 in diamond, AlN and ZnS, while in ionic oxides most shifts were about 1 eV too high."}, "notes": ["The hole leaves the supercell charged. The screening part includes a correction of +0.31 eV for its periodic images, with the electrons' permittivity of 5.8 to 5.9 that our DFT code gives in r²SCAN.", "Counted from the valence band's top, as the known error's measurements of such crystals are too, a shift tells as much of that top as of the atom's charge. Counted from the Fermi level, as most spectra are, the line would lie higher by up to that top's real distance from the conduction band. The top is r²SCAN's, whose error differs between kinds of state, so a small shift between two crystals with unlike tops may be the functional's.", "A positive shift is a higher binding energy than the reference's. The initial-state part is from the level's depth in the ground state, and the screening part is positive where the hole is screened less well than in the reference. Satellites, vibrations and surfaces are left out.", "The level's depth is from the crystal's own cell, and the screening part from two runs of the supercell with the same settings, with the hole and without. There the hole's atom is a species of its own, and the others may have softer PAW files.", "The reference was calculated at its measured structure.", "The remaining notes are on the crystal's structure and ground state.", "r²SCAN puts Cu's and Ag's filled d levels too high, so such a compound's gap is typically 0.6 to 1.1 eV too narrow, and can close."], "structure": {"cell": {"a": 5.84, "c": 11.214}, "sites": [["Ag", "2a", 0, 0, 0], ["Ag", "2c", 0, 0.5, 0.25], ["Mg", "2b", 0, 0, 0.5], ["Sn", "2d", 0, 0.5, 0.75], ["S", "8g", 0.2306, 0.254, 0.6254]], "relaxed_in": "r²SCAN", "starting_structure": "a calculated one from the Alexandria database"}, "values": {"binding_energy_from_the_valence_band_top_eV": 161.18, "binding_energy_shift_eV": 0.37, "initial_state_part_eV": -0.22, "screening_part_eV": 0.59, "counted_from": "the valence band's top", "reference_counted_from": "the Fermi level"}, "ground_state": {"method": "r²SCAN", "program": "our DFT code", "energy_above_hull_meV_per_atom": 5, "magnetic_order": "none"}, "run_times": {"this_property": ["Our DFT code, r²SCAN DFPT permittivity and Born charges with their ground state (8 atoms, 5×5×5 k-mesh, 7×7×7 k-mesh for the density and further k-points of its own for the field's response): 25 s on 16 vCPUs (AMD EPYC).", "pydefect, image-charge correction: 2 s on 4 vCPUs (Intel Xeon).", "Its runs, timed or not, include those on its reference."]}}